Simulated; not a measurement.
{"formula": "CaNi2Pd", "space_group": "R-3m", "property": "plasma frequency and Fermi velocity", "method": {"name": "r²SCAN", "program": "The DFT code and BoltzTraP2 26.3.1", "known_error": "In our tests on 28 metals, its plasma frequencies missed the measured ones by 13% in the median and were mostly too high, most of all in the magnets Fe and FeSn, at 1.7 and 2.6 times the measured."}, "notes": ["BoltzTraP2 interpolated the bands from 132 irreducible k-points. The sums over the Fermi surface are at 300 K, without spin–orbit coupling. The plasma frequency is Drude's, unscreened. All electrons are taken to have one mean free path λ, which isn't calculated. Correlations that make electrons heavier are left out.", "These are the figures of the magnetic order that is given, and can change much with that order.", "The remaining notes are on the crystal's structure and ground state.", "r²SCAN can give a metal moments that are too large, or that the real one lacks, and can choose the wrong order."], "caution": "The crystal's structure or ground state is in some doubt; see the notes after the results.", "structure": {"cell": {"a": 5.02, "c": 25.69}, "sites": [["Ca", "3a", 0, 0, 0], ["Ca", "6c", 0, 0, 0.1388], ["Ni", "18h", 0.1656, 0.8344, 0.251], ["Pd", "3b", 0, 0, 0.5], ["Pd", "6c", 0, 0, 0.3325]], "relaxed_in": "r²SCAN", "starting_structure": "a calculated one from the Open Quantum Materials Database"}, "values": {"plasma_frequency_eV": 3.3, "rms_fermi_velocity_1e5_m_per_s": 3.2, "resistivity_times_mean_free_path_1e-16_ohm_m2": 17.1, "lowest_plasma_frequency_eV": 2.94, "highest_plasma_frequency_eV": 3.47, "resistivity_times_mean_free_path_along_best_axis_1e-16_ohm_m2": 15.4, "resistivity_times_mean_free_path_along_worst_axis_1e-16_ohm_m2": 21.9, "spin_polarisation_of_current_percent": 26}, "ground_state": {"method": "r²SCAN", "program": "dft", "energy_above_hull_meV_per_atom": 67, "magnetic_order": "ferromagnetic", "kind_of_order_is_decided_in_this_method": false}, "notes_on_the_results": {"notes": ["The plasma frequency is 3.47 eV in the ab plane and 2.94 along c, with a root mean square of 3.30.", "The resistivity times λ is 15.4 × 10⁻¹⁶ Ω m² in the ab plane and 21.9 along c, with a harmonic mean of 17.1.", "The mean plasma frequency is 2.62 eV for the majority spin and 2.01 eV for the minority spin, which add in squares. In these sums the two spins have 0.14 and 0.49 states per eV and atom, with root-mean-square velocities of 5.38 and 2.21 × 10⁵ m/s. With one relaxation time, the current's spin polarisation is 26%, in favour of the majority spin.", "The remaining notes are on the crystal's structure and ground state.", "The magnetic order is undecided, since the lowest states are too close to rank with confidence."]}, "run_times": {"this_property": ["r²SCAN single point with band energies, 3 runs (12 atoms, 512 k-points, spin-polarised): from 18 s (bands at 58 k-points) to 64 s (bands at 320 k-points) on 16 vCPUs (AMD EPYC), summing to 2.0 min.", "BoltzTraP2, band interpolation and Boltzmann transport, 2 runs (12 atoms): 8 s (20 bands, 58 irreducible k-points) and 8 s (21 bands, 132 irreducible k-points) on 4 vCPUs (AMD EPYC).", "Together these used 33 vCPU-minutes."]}}